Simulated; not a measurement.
{"conductor": "RuAl (CsCl type)", "grain_boundary": "asymmetric 52.2° boundary (3 -4 0)/(2 -11 10) (Σ75)", "guest": "O", "series": ["One O atom in each repeat of the asymmetric 52.2° boundary (3 -4 0)/(2 -11 10) (Σ75) of RuAl (CsCl type)"], "method_of_the_energies": "Plane-wave PAW DFT in our DFT code, at 0 K, without vibrations or spin–orbit coupling. The periodic cell has 312 atoms, and two boundaries about 16 Å apart, which an inversion makes alike. r²SCAN relaxed its atoms (to 0.015 eV/Å, on a coarser mesh, and without the program's test for saddles) and its third vector. The energies are single points on a mesh of 16 k-points in the whole zone, in a single layer along the normal, with a Gaussian smearing of 0.15 eV extrapolated to none, and with the search for lower electronic states on. Those in PBEsol and RPBE are on r²SCAN's structures, scaled evenly to each method's own bulk volume. The plane waves fade out smoothly around 540 eV in r²SCAN, 510 eV in PBEsol and 510 eV in RPBE. The segregation energy is the cost of moving the guest to the boundary from the perfect crystal, so a negative one favours the boundary. In the perfect crystal the guest is taken as an added atom, and has the lowest of 1 form that r²SCAN relaxed, in holes that a learned potential proposed. That cell is fixed, and has 144 sites and 70 k-points. Any of the host's formula units that are gained or lost count at the bulk's energy. The clean boundary has the same cutoffs and k-points.", "method_of_the_resistance": "Landauer transmission at zero bias between two semi-infinite perfect crystals, from plane-wave PAW DFT in our DFT code, in r²SCAN, PBEsol and LAK (the meta-GGA of Lebeda, Aschebrock and Kümmel), all on one structure. The junction's potential comes from a slab of 459 atoms, with about 15 Å or more of each crystal, k-points that span 38 Å or more, a Gaussian smearing of 0.1 eV and no search for lower electronic states. Each crystal's potential comes from a bulk run of its own. The plane waves fade out smoothly around 540 eV in r²SCAN, 510 eV in PBEsol and 570 eV in LAK. The conductance per area, G, is averaged over the electrons' energies at 300 K, with the atoms at rest, and is summed over 50 inequivalent k-points in r²SCAN, on a fixed mesh of 12×8. With G₁ and G₂ the perfect crystals' ballistic conductances, the specific resistance is 1/G − (1/G₁ + 1/G₂)/2, a formula that takes the arriving electrons' directions to be randomised. 1 fΩ m² is 10⁻¹⁵ Ω m². The junction is one boundary of the periodic cell, cut midway to the next on each side, and not relaxed again. The program's second, refined self-consistent run was left out.", "structure_found_by": "The clean boundary is the lowest that r²SCAN relaxed after a search on learned potentials. The learned potential PET-MAD relaxed one O atom in each of 222 of the boundary's holes, which gave 127 unlike sites that lie within 4 Å of its plane and beside a disturbed atom. This series takes that potential's three lowest, and others spread evenly over its ranks. This one was number 2 from the lowest, and r²SCAN relaxed it, with no annealing. The guests repeat with the cell.", "tests": "For three lone O and C atoms at such boundaries in Ru and Cu, finer meshes at the boundary changed the segregation energy by at most 0.025 eV (2.5%). A finer sum over k-points, with 15 Å of each crystal in place of 11, changed the added resistance by at most 3% of itself. Thicker grains weren't tested with a guest. Without one, grains about 1.7 times as thick changed the resistance by 7% in MoSi2, by 4% in Cu and by under 2% in seven other conductors. On 15 ordered grain boundaries in 11 conductors, 25 Å of each crystal in the slab changed the resistance by at most 0.5%. As a second code, SIESTA with TBtrans repeated 21 of our smaller general boundaries and faults in PBEsol, on the same structures and by the same formula. Of those, 9 had guests, and all were drawn at random. Our DFT code's whole resistance differed from SIESTA's by a median 0.9%, and by at most 19%.", "lab_check": "We found no usable measurement of what a known amount of an impurity adds to a boundary's resistance. On elemental metals' clean boundaries this method missed its lab check, as in earlier studies, since real polycrystals resisted up to several times as much. These energies haven't been compared with measurements.", "geometry": {"chosen": "At random, from the boundaries with unlike planes on the two sides that fit a small periodic cell, are turned by over 15° and lie over 10° from a symmetric one, leaving out those near Σ3 to Σ11. It stands for a general boundary, but isn't a draw from a real film's.", "lower grain": {"plane": "(3 -4 0)", "along_x": "[0 0 -1]"}, "upper grain": {"plane": "(2 -11 10)", "along_x": "[-1 -2 -2]"}, "disorientation_deg": 52.2, "that_smallest_equivalent_rotation's_axis_from_the_boundary's_normal_deg": 90, "sigma": 75, "largest_strain_of_either_grain_in_the_plane_percent": 0.0, "r²SCAN_lattice_constants_A": [2.983, 2.983, 2.983]}, "doubts": ["Some of these results are doubtful; see the notes after them."], "guests_per_nm2": 0.75, "segregation_energy_eV": {"r²SCAN": -1.89, "PBEsol": -1.89, "RPBE": -1.89}, "resistance": {"r²SCAN": {"specific_resistance_fOhm_m2": 1.42, "conductance_per_fOhm_m2": 0.4637, "perfect_crystal's_ballistic_conductance_per_fOhm_m2": {"lower grain": 1.36, "upper grain": 1.36}, "percent_of_channels_reflected": {"lower grain": 65.8, "upper grain": 66.0}, "percent_that_must_reflect_for_want_of_a_channel_at_the_same_wavevector_of_this_cell": {"lower grain": 4.0, "upper grain": 4.0}, "change_in_the_resistance_on_every_other_k_point_percent": -0.4}, "PBEsol": {"specific_resistance_fOhm_m2": 1.36, "conductance_per_fOhm_m2": 0.4782, "perfect_crystal's_ballistic_conductance_per_fOhm_m2": {"lower grain": 1.36, "upper grain": 1.37}, "percent_of_channels_reflected": {"lower grain": 64.9, "upper grain": 65.0}, "percent_that_must_reflect_for_want_of_a_channel_at_the_same_wavevector_of_this_cell": {"lower grain": 4.0, "upper grain": 4.0}, "change_in_the_resistance_on_every_other_k_point_percent": -0.3}, "LAK": {"specific_resistance_fOhm_m2": 1.5, "conductance_per_fOhm_m2": 0.4465, "perfect_crystal's_ballistic_conductance_per_fOhm_m2": {"lower grain": 1.35, "upper grain": 1.36}, "percent_of_channels_reflected": {"lower grain": 67.0, "upper grain": 67.2}, "percent_that_must_reflect_for_want_of_a_channel_at_the_same_wavevector_of_this_cell": {"lower grain": 4.0, "upper grain": 4.0}, "change_in_the_resistance_on_every_other_k_point_percent": 0.7}}, "its_range_across_methods_as_percent_of_their_mean": 10.1, "resistivity_that_one_such_boundary_across_a_line_every_10_nm_would_add_uOhm_cm": {"r²SCAN": 14.2, "PBEsol": 13.6, "LAK": 15.0}, "the_clean_boundary": {"r²SCAN_energy_J_m2": 1.7, "specific_resistance_fOhm_m2": {"r²SCAN": 1.34, "PBEsol": 1.28, "LAK": 1.41}}, "added_resistance": {"fOhm_m2": {"r²SCAN": 0.081, "PBEsol": 0.079, "LAK": 0.089}, "as_percent_of_the_clean": {"r²SCAN": 6.0, "PBEsol": 6.2, "LAK": 6.3}, "agreement": "Every method has the resistance rise.", "fOhm_m2_on_every_other_k_point": {"r²SCAN": 0.085, "PBEsol": 0.081, "LAK": 0.099}}, "the_boundary": {"about": "In r²SCAN, against the perfect crystal with as many atoms. An atom is disturbed if its dozen or so nearest neighbours lie, as a root mean square, over 0.26 Å from their places on either side, where one of the wrong element counts as missing. Those counts, the distances and the holes are of the host's atoms alone. A guest's neighbours reach to 1.25 times its shortest bond to another element, allowing for the atoms' sizes.", "guests": [{"height_over_the_boundary's_plane_A": 0.9, "neighbours_A": [["Al", 1.78], ["Al", 1.84], ["Ru", 2.13], ["Ru", 2.15]], "Voronoi_volume_A3": 11.8, "Bader_charge_e": -1.5}], "the_guest_in_the_bulk": {"sort": "an added atom", "neighbours_A": [["Al", 1.81], ["Al", 1.81], ["Ru", 2.16], ["Ru", 2.16], ["Ru", 2.16], ["Ru", 2.16]], "Voronoi_volume_A3": 8.4, "Bader_charge_e": -1.46}, "farthest_that_a_host_atom_moved_A": 0.31, "with_the_guests": {"repeat's_area_A2": 133.5, "excess_volume_A3_per_A2": 0.38, "disturbed_atoms_per_nm2": 36.7, "thickness_of_their_layer_A": 6.2, "change_in_pairs_within_2.78_A_per_nm2": {"Al–Al": 6.0, "Al–Ru": -30.7, "Ru–Ru": 9.7}, "shortest_distances_A": {"Al–Al": {"here": 2.47, "in_the_bulk": 2.98}, "Al–Ru": {"here": 2.35, "in_the_bulk": 2.58}, "Ru–Ru": {"here": 2.39, "in_the_bulk": 2.98}}, "roomiest_hole's_distance_to_its_atoms_A": {"here": 2.24, "in_the_bulk": 1.67}}, "clean": {"repeat's_area_A2": 133.5, "excess_volume_A3_per_A2": 0.36, "disturbed_atoms_per_nm2": 35.2, "thickness_of_their_layer_A": 5.2, "change_in_pairs_within_2.78_A_per_nm2": {"Al–Al": 6.7, "Al–Ru": -33.0, "Ru–Ru": 10.5}, "shortest_distances_A": {"Al–Al": {"here": 2.46, "in_the_bulk": 2.98}, "Al–Ru": {"here": 2.38, "in_the_bulk": 2.58}, "Ru–Ru": {"here": 2.37, "in_the_bulk": 2.98}}, "roomiest_hole's_distance_to_its_atoms_A": {"here": 2.21, "in_the_bulk": 1.67}}}, "structure": {"repeat_in_the_plane_A": [[8.9491, 0.0, 0.0], [-2.983, 14.9152, 0.0]], "lower_crystal": {"fills_the_heights_below_A": -0.149, "vectors_A": [[-2.983, 0.0, 0.0], [0.0, -14.9152, 0.0], [0.0, -4.1763, 0.5966]], "atoms_A": [["Ru", 4.475, 7.458, 0.0], ["Al", 2.983, 9.546, -0.298]]}, "atoms_between_A": [["Ru", 4.478, 7.454, -0.008], ["Ru", -1.492, 7.458, 0.0], ["Ru", 1.488, 7.461, 0.008], ["Al", 5.971, 5.365, 0.26], ["Al", 2.975, 5.37, 0.268], ["Al", 0.001, 5.371, 0.274], ["Ru", 1.488, 3.287, 0.625], ["Ru", 7.464, 3.288, 0.625], ["Ru", 4.464, 3.291, 0.628], ["Al", -0.008, 1.196, 0.915], ["Al", 2.972, 1.2, 0.922], ["Al", 5.971, 1.204, 0.924], ["Ru", 1.49, 14.02, 1.163], ["Ru", -1.496, 14.018, 1.174], ["Ru", 4.469, 14.019, 1.177], ["Al", -0.003, 11.921, 1.422], ["Al", 5.953, 11.928, 1.458], ["Al", 2.997, 11.926, 1.461], ["Ru", 1.501, 9.843, 1.821], ["Ru", -1.495, 9.842, 1.823], ["Ru", 4.484, 9.843, 1.824], ["Al", 3.012, 7.753, 2.091], ["Al", 5.968, 7.753, 2.099], ["Al", -0.001, 7.756, 2.1], ["Ru", 4.492, 5.649, 2.349], ["Ru", 7.453, 5.656, 2.359], ["Ru", 1.496, 5.666, 2.361], ["Al", 5.976, 3.572, 2.727], ["Al", 2.958, 3.582, 2.732], ["Al", -0.005, 3.583, 2.734], ["Ru", 4.462, 1.506, 3.01], ["Ru", 1.465, 1.495, 3.01], ["Ru", 7.447, 1.488, 3.031], ["Al", -0.005, 14.328, 3.243], ["Al", 2.959, 14.321, 3.252], ["Al", 5.946, 14.31, 3.253], ["Ru", 1.46, 12.211, 3.498], ["Ru", -1.478, 12.209, 3.508], ["Ru", 4.477, 12.219, 3.561], ["Al", 0.007, 10.135, 3.941], ["Al", 3.013, 10.151, 3.949], ["Al", 5.973, 10.146, 3.959], ["Ru", 1.535, 8.076, 4.164], ["Ru", -1.484, 8.059, 4.191], ["Ru", 4.504, 8.063, 4.214], ["Al", 3.035, 5.957, 4.379], ["Al", -0.018, 5.963, 4.394], ["Al", 5.994, 5.951, 4.436], ["Ru", 4.459, 3.88, 4.804], ["Ru", 7.456, 3.866, 4.848], ["Ru", 1.464, 3.895, 4.862], ["Al", 2.948, 1.841, 5.099], ["Al", 5.934, 1.824, 5.138], ["Al", -0.043, 1.821, 5.156], ["Ru", -1.518, 14.656, 5.309], ["Ru", 1.444, 14.668, 5.344], ["Ru", 4.434, 14.612, 5.369], ["Al", 2.859, 12.554, 5.46], ["Al", 6.09, 12.53, 5.526], ["Al", -0.04, 12.524, 5.549], ["Ru", 1.527, 10.482, 6.074], ["Ru", -1.457, 10.44, 6.079], ["Ru", 4.506, 10.509, 6.159], ["Al", 0.087, 8.374, 6.203], ["Al", 3.035, 8.39, 6.301], ["Al", 6.009, 8.38, 6.314], ["Ru", 1.551, 6.227, 6.4], ["Ru", 4.521, 6.234, 6.51], ["Ru", 7.53, 6.233, 6.538], ["Al", 5.922, 4.166, 6.876], ["Al", 2.965, 4.171, 6.94], ["Al", -0.03, 4.146, 7.028], ["Al", 8.887, 0.032, 7.298], ["Al", 2.887, 0.106, 7.312], ["Ru", 1.401, 2.115, 7.317], ["Ru", 4.367, 2.179, 7.317], ["Al", 5.904, 0.1, 7.364], ["Ru", 4.418, 12.707, 7.43], ["Ru", 7.367, 2.151, 7.46], ["Ru", 1.467, 12.912, 7.595], ["Ru", -1.498, 12.908, 7.734], ["Al", 0.063, 10.793, 8.149], ["Al", 2.982, 10.704, 8.299], ["Al", 6.115, 10.629, 8.3], ["Al", 0.224, 6.557, 8.353], ["Al", 3.042, 6.505, 8.372], ["Al", 6.058, 6.587, 8.392], ["Ru", -1.27, 8.566, 8.4], ["Ru", 1.567, 8.617, 8.445], ["Ru", 4.556, 8.603, 8.533], ["Ru", 3.086, 13.505, 9.459], ["Ru", 5.604, 12.971, 9.485], ["Ru", 1.058, 0.135, 9.524], ["Ru", 5.023, 1.291, 9.581], ["Al", 2.586, 2.303, 9.604], ["Ru", 4.053, 4.419, 9.611], ["Ru", 0.014, 2.867, 9.613], ["Al", 0.467, 14.101, 9.627], ["Al", 7.497, 0.765, 9.698], ["Al", 6.463, 3.437, 9.822], ["O", 0.344, 11.141, 9.936], ["Ru", 7.723, 5.688, 10.102], ["Al", 1.432, 4.965, 10.233], ["Ru", 2.768, 7.207, 10.597], ["Ru", 6.67, 8.55, 10.641], ["Al", 0.255, 7.835, 10.662], ["Al", 5.177, 6.475, 10.697], ["Ru", 1.87, 9.909, 10.806], ["Al", 4.279, 9.193, 10.974], ["Ru", 5.836, 11.232, 11.101], ["Al", -0.762, 10.482, 11.16], ["Al", 3.436, 11.935, 11.357], ["Ru", 1.013, 12.548, 11.382], ["Al", -1.482, 13.345, 11.498], ["Ru", 4.964, 14.076, 11.627], ["Ru", 2.966, 0.552, 11.64], ["Al", 2.444, 14.706, 11.696], ["Al", 0.46, 1.304, 11.772], ["Al", 4.441, 2.623, 11.823], ["Ru", 6.908, 1.918, 11.864], ["Ru", 1.971, 3.31, 11.968], ["Al", -0.553, 3.999, 12.063], ["Ru", 5.889, 4.663, 12.223], ["Al", 3.375, 5.378, 12.358], ["Ru", 0.862, 6.104, 12.456], ["Al", 7.307, 6.801, 12.537], ["Ru", 4.809, 7.507, 12.839], ["Al", 2.309, 8.24, 12.854], ["Ru", -0.163, 8.871, 12.923], ["Al", 6.328, 9.559, 13.113], ["Ru", 3.863, 10.272, 13.17], ["Al", 1.378, 10.932, 13.283], ["Ru", -1.106, 11.662, 13.334], ["Al", 5.382, 12.338, 13.488], ["Ru", 2.915, 13.063, 13.561], ["Al", 0.43, 13.757, 13.586], ["Ru", -2.075, 14.464, 13.695], ["Al", 7.362, 0.276, 13.861], ["Ru", 4.883, 0.961, 13.873], ["Al", 2.404, 1.635, 13.934], ["Ru", -0.066, 2.352, 14.029], ["Al", 6.395, 3.018, 14.161], ["Ru", 3.904, 3.699, 14.201], ["Al", 1.414, 4.414, 14.322], ["Ru", 7.863, 5.109, 14.429], ["Al", 5.38, 5.763, 14.577], ["Ru", 2.87, 6.504, 14.682], ["Al", 0.377, 7.192, 14.799], ["Ru", 6.845, 7.869, 14.925], ["Al", 4.345, 8.615, 15.106], ["Ru", 1.855, 9.273, 15.137], ["Al", -0.62, 9.966, 15.251], ["Ru", 5.855, 10.667, 15.371], ["Al", 3.37, 11.357, 15.452], ["Ru", 0.878, 12.059, 15.503], ["Al", -1.597, 12.749, 15.619], ["Ru", 4.874, 13.461, 15.736], ["Al", 2.386, 14.154, 15.793]], "upper_crystal": {"fills_the_heights_above_A": 15.843, "vectors_A": [[-8.9491, 0.0, 0.0], [2.983, -14.9152, 0.0], [3.9774, 1.3921, 0.1989]], "atoms_A": [["Ru", 7.855, -1.457, 15.694], ["Al", 5.369, -0.761, 15.793]]}}, "notes_on_the_results": {"doubts": ["The guest moved by 0.8 Å from the potential's site, and may now be at another of this series."]}, "run_times": ["relaxations of the guest in the boundary's holes, on the learned potential PET-MAD (312 atoms): 1,432 s on 32 vCPUs (AMD EPYC).", "r²SCAN relaxation of the boundary with its guest, in our DFT code (312 atoms): 26 s on one H100.", "r²SCAN single points of the grains' perfect crystals, in our DFT code, 2 runs (2 atoms): 7 to 11 s each on one H200.", "r²SCAN relaxation of the clean boundary, in our DFT code (310 atoms): 16 s on one H200.", "relaxations of the guest in the perfect crystal's holes, on the learned potential PET-MAD (145 atoms): 108 s on 32 vCPUs (AMD EPYC).", "r²SCAN relaxation of the guest in the perfect crystal, in our DFT code (145 atoms): 10 s on one H200.", "r²SCAN single point of the perfect supercell, in our DFT code, 2 runs (144 atoms): 10 to 57 s each on one H200.", "r²SCAN single point of the guest in the perfect crystal, in our DFT code (145 atoms): 59 s on one H200.", "PBEsol relaxation of the bulk, in our DFT code (2 atoms): 6 s on 16 vCPUs (AMD EPYC).", "PBEsol single point of the guest in the perfect crystal, in our DFT code (145 atoms): 39 s on one H200.", "PBEsol single point of the perfect supercell, in our DFT code (144 atoms): 30 s on one H200.", "RPBE relaxation of the bulk, in our DFT code (2 atoms): 6 s on 16 vCPUs (AMD EPYC).", "RPBE single point of the guest in the perfect crystal, in our DFT code (145 atoms): 38 s on one H200.", "RPBE single point of the perfect supercell, in our DFT code (144 atoms): 30 s on one H200.", "r²SCAN single point of the bicrystal with its guests, in our DFT code (312 atoms): 193 s on one H100.", "PBEsol single point of the bicrystal with its guests, in our DFT code (312 atoms): 67 s on one H100.", "PBEsol single points of the grains' perfect crystals, in our DFT code (2 atoms): 10 s on one H200.", "RPBE single point of the bicrystal with its guests, in our DFT code (312 atoms): 71 s on one H100.", "RPBE single points of the grains' perfect crystals, in our DFT code (2 atoms): 10 s on one H200.", "r²SCAN single point of the bicrystal, in our DFT code (310 atoms): 264 s on one H100.", "PBEsol single point of the bicrystal, in our DFT code (310 atoms): 63 s on one H200.", "RPBE single point of the bicrystal, in our DFT code (310 atoms): 69 s on one H200.", "r²SCAN transmission in our DFT code (459 atoms): 854 s on one H100.", "PBEsol transmission in our DFT code (459 atoms): 738 s on one H100.", "LAK transmission in our DFT code (459 atoms): 874 s on one H100.", "r²SCAN transmission in our DFT code (458 atoms): 410 s on one H200.", "PBEsol transmission in our DFT code (458 atoms): 364 s on one H200.", "LAK transmission in our DFT code (458 atoms): 441 s on one H200.", "r²SCAN relaxation of the boundary with its guests taken out again, in our DFT code (310 atoms): 32 s on one H100."]}